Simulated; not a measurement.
{"formula": "Ca2NiSi3", "space_group": "Fmmm", "property": "phonon-limited electrical resistivity", "method": {"name": "Harmonic phonons and their coupling to the electrons by linear response in r²SCAN, without spin–orbit coupling, and then the Boltzmann equation, whose result our own script scales to the converged plasma energy", "program": "dft", "known_error": "In our tests it gave 0.35 to 1.6 times the measured resistivities of 37 compounds, and typically 0.85 times."}, "notes": ["The mesh of phonons stands for a supercell 14 Å wide. The electrons' smearing of 0.4 eV, with which the phonons were calculated, can hide a weak charge-density wave. For the sums over the Fermi surface, the phonons and their coupling were interpolated onto a much denser mesh.", "The resistivity that is given without an axis is the inverse of the conductivity's mean over directions, the mean free path is a mean too, and the plasma energy a root mean square.", "In our tests on 20 superconductors, λ in r²SCAN was typically 1.5 times the value inferred from experiment."], "caution": "Some of these results are doubtful; see the notes after them.", "structure": {"cell": {"a": 7.957, "b": 8.69, "c": 13.783}, "sites": [["Ca", "8f", 0.25, 0.25, 0.25], ["Ca", "8h", 0, 0.2498, 0], ["Ni", "8i", 0, 0, 0.1669], ["Si", "8i", 0, 0, 0.3282], ["Si", "16n", 0.2418, 0, 0.0861]], "relaxed_in": "r²SCAN", "starting_structure": "a calculated one from the Alexandria database"}, "values": {"resistivity_300K_microohm_cm": 27, "resistivity_by_axis_300K_microohm_cm": {"a": 23, "b": 65, "c": 19}, "resistivity_rise_300K_percent_per_K": 0.4, "resistivity_77K_microohm_cm": 2.7, "resistivity_of_8nm_wire_along_best_of_three_axes_300K_microohm_cm": 35, "current_weighted_mean_free_path_300K_nm": 8.5, "drude_lifetime_300K_fs": 16, "electronic_thermal_conductivity_by_wiedemann_franz_300K_W_per_m_K": 27, "plasma_energy_eV": 3.4, "plasma_energy_by_axis_eV": {"a": 3.7, "b": 2.1, "c": 4.0}, "root_mean_square_fermi_speed_1e6_m_per_s": 0.48, "states_of_both_spins_at_fermi_level_per_eV_per_atom": 0.38, "electron_phonon_coupling_lambda": 0.28, "transport_electron_phonon_coupling": 0.29, "phonon_energy_below_which_half_of_the_transport_coupling_lies_meV": 26, "phonon_energy_below_which_half_of_the_resistivity_at_77K_lies_meV": 19}, "ground_state": {"method": "r²SCAN", "program": "dft", "energy_above_hull_meV_per_atom": 8, "magnetic_order": "none"}, "notes_on_the_results": {"notes": ["In μΩ cm, the resistivity is 1207 times the transport coupling, λ_tr, over the square of the plasma energy in eV, times 0.89 for how fully 300 K excites the phonons, and times 0.96 for the rest: the current favours the states that scatter least, and the bands change within kT of the Fermi level. The rise with temperature and the value at 77 K are by Ziman's formula, which at 77 K lay 10 to 80% above the full Boltzmann equation in our tests.", "The wire is a square one along c, the best of three directions at right angles, whose walls scatter every electron diffusely. Wires in other directions may differ: in our two tests on cubic metals, they gave up to 7% more in NiAl, and about twice as much in ReO₃.", "The mean free path isn't scaled to the converged plasma energy, and its convergence with the mesh for the Fermi surface wasn't checked. With an eighth of the points on the mesh for the Fermi surface, the resistivity comes out 2% lower, and changes by up to 3% along single directions, and the wire's differs by 1%. The full mesh's density of states is within 3% of the converged one. The phonons' own mesh wasn't refined. The phonons were calculated directly at none of the wavevectors that would double the primitive cell, so an instability there could be missed."]}, "run_times": {"this_property": ["r²SCAN single point (12 atoms, 36 k-points): 11 s on 4 vCPUs (Intel Xeon).", "r²SCAN single point (12 atoms, 400 k-points): 10 s on 16 vCPUs (Intel Xeon).", "r²SCAN relaxation (12 atoms, 189 k-points, 3 steps): 8 s on 16 vCPUs (Intel Xeon).", "r²SCAN DFPT electron–phonon coupling with its ground state, Boltzmann resistivity and Eliashberg equations (12 atoms, 72 k-points, 9-point q-mesh, 1,944-point fine k- and q-mesh): 54 min on 60 vCPUs (Intel Xeon).", "Together these used 54 vCPU-hours."]}}